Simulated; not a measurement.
{"formula": "Fe2TiSi", "space_group": "Fm-3m", "property": "point defect", "of": {"defect": "Si vacancy"}, "method": {"name": "HSE06 supercell at one k-point, with the atoms held where r²SCAN left them after a search in PBEsol, and corrected for its size", "program": "VASP 6.6.1, with our DFT code for the band gap and the permittivities, and pydefect 0.10.1 for the correction", "known_error": "This sort of defect wasn't checked systematically, but donors' levels deeper than 0.1 eV were 0.3 eV from measured ones on average, and anion vacancies' 0.5 eV."}, "notes": ["Charges from +2 to −4 were calculated, in a supercell of 64 atoms whose images lie 9.8 Å apart. There, at one mean-value k-point, away from Γ, VASP relaxed ten defect structures with PBEsol, and then, with r²SCAN, the best at each charge that the defect held. A relaxation stops, often at its first step in the second functional, once it is predicted to gain under 4 meV more in the first or 8 meV in the second, and that gain is counted. One that runs out of steps may have up to 50 meV left. The size correction (after Kumagai and Oba) uses a static permittivity of 49.", "VASP then ran HSE06 on one of the defect's structures and on the perfect cell, with the atoms held. Those are the states that were stable in r²SCAN or might become so, and the hybrid hasn't tested any other charge. The valence-band top is the perfect cell's highest level, moved by r²SCAN's step from its k-point to the true top, and the gap of 1.9 eV is HSE06's by our DFT code.", "HSE06 may make the gap of a non-magnetic compound of Fe far too wide, as it does pyrite's by over 1 eV, so levels may lie nearer one edge or both than is given.", "The remaining notes are on the crystal's structure and ground state.", "In an intermetallic compound, boride, carbide or silicide of a transition metal, the gap in r²SCAN can be too wide as well as too narrow."], "caution": "Some of these results are doubtful; see the notes after them.", "values": {"host_band_gap_eV": 1.93, "stable_charges": null, "transition_levels": [{"charges": "0/-1", "above_valence_band_eV": null, "below_conduction_band_eV": null}, {"charges": "-1/-2", "above_valence_band_eV": null, "below_conduction_band_eV": null}, {"charges": "-2/-3", "above_valence_band_eV": null, "below_conduction_band_eV": null}, {"charges": "-3/-4", "above_valence_band_eV": null, "below_conduction_band_eV": null}]}, "structure": {"cell": {"a": 5.644}, "sites": [["Fe", "8c", 0.25, 0.25, 0.25], ["Ti", "4a", 0, 0, 0], ["Si", "4b", 0.5, 0.5, 0.5]], "relaxed_in": "r²SCAN", "starting_structure": "a calculated one from the Materials Cloud three-dimensional crystals database, as copied in the data set Massive Atomic Diversity"}, "ground_state": {"method": "r²SCAN", "program": "our DFT code", "energy_above_hull_meV_per_atom": 0, "magnetic_order": "none"}, "notes_on_the_results": {"notes": ["In a hybrid, at least one of this crystal's defects came out stable throughout the gap with its spin spread over many atoms. So the host's own atoms probably take moments in any cell that has spin, which then lies far too low beside those that were run without it. No charge or level here is settled.", "As the Fermi level rises through the gap, the defect's charge seems to go from 0 to −1, then −2, then −3, then −4. (0/−1) isn't settled: at a charge of 0, a further hole may well be held like the one before it, but this method can't show by how much. (−1/−2) isn't settled: at a charge of −1, a further hole may well be held like the one before it, but this method can't show by how much. (−2/−3) isn't settled: at a charge of −2, a further hole may well be held like the one before it, but this method can't show by how much. (−3/−4) isn't settled: at a charge of −3, its hole might trap itself in so polar a crystal, and no distortion that would trap it was calculated. It isn't known whether the defect can turn positive.", "Counting from the valence-band top, the study from r²SCAN's energies, in the same gap, has (0/−1) not settled; (−1/−2) not settled; (−2/−3) not settled; (−3/−4) not settled. Not all of that study's levels are settled.", "At a charge of −4, its 8 nearest Fe (at first 2.44 Å away) move about 0.05 Å outwards, and its 6 nearest Ti (at first 2.82 Å away) move about 0.05 Å inwards."]}, "run_times": {"this_property": ["Our DFT code, r²SCAN single point (4 atoms, 6×6×6 k-mesh): 4 s on 4 vCPUs (AMD EPYC).", "Our DFT code, HSE06 single point with band energies (4 atoms, 7×7×7 k-mesh, bands at 1 k-point): 14 s on 16 vCPUs (AMD EPYC).", "Our DFT code, r²SCAN single point with band energies (4 atoms, 432 k-points, bands at 4 k-points): 4 s on 4 vCPUs (AMD EPYC).", "Our DFT code, r²SCAN DFPT Γ-point phonons, permittivity and Born charges with their ground state (4 atoms, 8×8×8 k-mesh, further k-points of its own for the field's response): 17 s on 4 vCPUs (AMD EPYC).", "pydefect, finite-size charge corrections, 11 runs: 2 to 4 s each on 4 vCPUs, summing to 27 s.", "Its runs, timed or not, include those on the perfect crystal, and the semilocal search for the defect's structures."]}}